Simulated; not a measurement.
{"formula": "Rb3LaPm2Te6", "space_group": "C2/m", "property": "effective masses", "method": {"name": "r²SCAN+rVV10 without spin–orbit coupling or phonons, as the bare bands' conductivity masses, averaged over each edge's carriers at 300 K", "program": "Our DFT code and BoltzTraP2 26.3.1", "known_error": "We have no test with 4f electrons in the core, and in our tests against HSE06 with spin–orbit coupling, r²SCAN's mean masses were 8% off for the electrons of 12 semiconductors and 13% off for the holes of nine, which were mostly too light."}, "notes": ["A carrier's mass is the harmonic mean over directions.", "The distance to the next band is the least at one k-point, among the states within 0.1 eV of the edge.", "Spin–orbit coupling on its heavy atoms can change the masses markedly.", "Real 4f levels, which are left out, can lie within the gap, and then take the place of a band edge.", "Coordinates of k are in the reciprocal axes of the conventional cell.", "The remaining notes are on the crystal's structure and ground state.", "Pm is calculated as trivalent, with its 4f electrons held in the core, so their moment and levels are left out. Its PAW file is pslibrary's, regenerated with an added f projector that was set by agreement with VASP.", "The ground state leaves out spin–orbit coupling, which may narrow its gap.", "The gap in r²SCAN+rVV10 is typically 20 to 30% too narrow, by our tests."], "values": {"electron_mass_mₑ": 0.53, "electron_masses_by_direction_mₑ": {"along b": 0.46, "along a": 0.47, "normal to the ab plane": 0.71}, "electron_density_of_states_mass_mₑ": 1.3, "effective_density_of_conduction_states_at_300_K_per_cm3": 3.9e+19, "conduction_bottom_at": "zone-boundary point k = (0, 1, 0)", "distance_to_the_next_conduction_band_eV": 0.19, "hole_mass_mₑ": 0.62, "hole_masses_by_direction_mₑ": {"along b": 0.45, "along a": 0.45, "normal to the ab plane": 2.5}, "hole_density_of_states_mass_mₑ": 1.2, "effective_density_of_valence_states_at_300_K_per_cm3": 3.3e+19, "valence_top_at": "Γ", "distance_to_the_next_valence_band_eV": 0.0}, "structure": {"cell": {"a": 8.009, "b": 13.872, "c": 8.85, "beta": 107.56}, "sites": [["Rb", "2a", 0, 0, 0], ["Rb", "4g", 0, 0.3349, 0], ["La", "2d", 0, 0.5, 0.5], ["Pm", "4h", 0, 0.1669, 0.5], ["Te", "4i", 0.2302, 0, 0.7075], ["Te", "8j", 0.2389, 0.3306, 0.7081]], "relaxed_in": "r²SCAN+rVV10", "starting_structure": "a calculated one from the Alexandria database"}, "ground_state": {"method": "r²SCAN+rVV10", "program": "our DFT code", "energy_above_hull_meV_per_atom": 1, "magnetic_order_without_4f_moments": "none"}, "notes_on_the_results": {"notes": ["Two bands meet at the valence top, to within 5 meV."]}, "run_times": {"this_property": ["Our DFT code, r²SCAN+rVV10 single point with band energies, 6 runs (12 atoms, 3×3×3 k-mesh): from 17 s (bands at 38 k-points) to 54 s (bands at 320 k-points) on 16 vCPUs (Intel Xeon), summing to 3.4 min.", "BoltzTraP2, band interpolation and Boltzmann transport (12 atoms, 6 bands, 777 irreducible k-points): 20 s on 4 vCPUs (AMD EPYC).", "Together these used 56 vCPU-minutes."]}}